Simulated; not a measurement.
{"material": "amorphous SiO₂/largely crystalline HfO₂ with an oxide layer of 50% Ta and 50% Zr, at 10.9×10¹⁴ cations/cm²", "family": "thinner and thicker dipole layers between amorphous silica and largely crystalline hafnia", "design": {"dopant": "Ta", "codopant": "Zr", "share": 50, "cations": 12}, "added_cations_1e14_per_cm2": {"Ta": 5.44, "Zr": 5.44}, "method": "Learned potentials made this structure. NEP89 quenched the two films, and PET-MAD relaxed them, and then, with every mass set to 25 u, melted the middle of the stack at 5000 K, held it at 3200 K for 4.5 ps, cooled it to 1400 K in 9 ps and then to 100 K, and relaxed it. r²SCAN at 500 eV (PAW, Γ point, dipole correction) then relaxed it for up to 12 steps, towards 0.12 eV/Å. Atoms tagged 0 stayed where the potentials put them, and those tagged 2 moved as one body. The undoped stacks' and crystalline oxides' values were calculated beforehand in the DFT code, with the same PAW files. A threshold shift is the vacuum step of a blank, which is the same stack with a layer of HfO₂, less this stack's. The blank's layer has as many cations as this one. What HSE06 adds to the blank is taken from a blank with eight. No cell was tested for whether bonds still join the silica to the hafnia.", "check_against_measurements": "At this dose the method failed its check. With La, Al and Y, mean shifts from the blank were 0.37 V off, where predicting no shift gives 0.29, though the three came out in the measured order. From the stack with no layer, which wasn't the check's zero, they were 0.20 V off. The measured values were interpolated or scaled from other doses, and the other elements and quantities are unchecked at this one. Measured with Ta alone, in other stacks: about +0.1 V from a cap of unknown dose (Sato et al., VLSI Symposium 2008). No measured shift was compared for Zr.", "limits": "There is no silicon channel, gate metal or fixed charge, and the layer was put at the interface by hand. The potentials have no explicit long-range electrostatics. PET-MAD's energies favour large dipoles more than r²SCAN's do, so it probably exaggerates differences between layers. The slab's free faces can set its gap. The melt's height is fixed by an assumed volume for each oxide, which the added thickness mostly repeats.", "note": "This is one small glass. Its step scatters from glass to glass by 0.6 to 1.2 V, depending on the layer, so only the mean of many is a prediction. A state's shares are as the DFT code divides it among the atoms, and another division would give other shares.", "zero_of_the_shifts": "The blank only adds HfO₂ to HfO₂, which should shift nothing, yet its vacuum step lies 0.41 ± 0.05 V from that of the stack with no layer, for an unknown cause. So the zero of these shifts is unsure by about that much, and those from the blank were mostly more negative than the measured ones. This layer's mean shift is negative from the blank and positive from the stack with no layer, so the calculation doesn't show which way it moves a threshold.", "threshold_shift_of_all_cells_V": {"mean": -0.177, "standard_error": 0.065, "cells": 128, "mean_from_the_stack_with_no_layer": 0.232}, "r2SCAN": {"vacuum_step_hafnia_less_silica_eV": -2.295, "slab_gap_eV": 3.583, "highest_filled_state_shares": {"O": 0.96, "Si": 0.03, "Hf": 0.0, "Zr": 0.01, "Ta": 0.0}, "lowest_empty_state_shares": {"O": 0.37, "Si": 0.0, "Hf": 0.1, "Zr": 0.08, "Ta": 0.45}, "threshold_shift_V": 1.059, "largest_force_left_eV_per_angstrom": 0.077, "dopants": {"Ta": {"effective_coordination_number": 4.76, "oxygen_bond_angstrom": 1.924, "share_of_its_oxygens_on_Si": 0.11, "share_of_its_oxygens_on_Hf": 0.39}, "Zr": {"effective_coordination_number": 5.34, "oxygen_bond_angstrom": 2.078, "share_of_its_oxygens_on_Si": 0.19, "share_of_its_oxygens_on_Hf": 0.33}}, "Si_O_Si_bridges": 44, "oxygens_on_one_Si": 8, "O_O_bonds": 0}, "structure_from_the_learned_potentials": {"cell_angstrom": [10.5, 10.5, 31.0], "elements": "O Si O O Si Si O O O O O Si O Si O Si O O Si O O O O Si Si O Si O Si O Si O O O Si Si O O Si O O O Si O Si O Si Si Si O O O Si Si O O O Si O O O O O O O Si O O O O O O O O O Hf Hf O O O O O O O O Hf O O O O O O O Hf O O O O O O Hf Hf O O O O Hf O Hf Hf O O O Hf Hf O O O O Hf O O O Hf O Hf O O O Hf Hf Hf O Hf O Hf O Hf Hf Hf Hf O O Hf Zr O Zr O O O Ta O O O O O O Ta O Zr O O O O Zr O O O Ta Zr O O Ta Ta O Ta O O O Zr O O O", "tags": "100000110010011000101101101111001010101110010001001100001110001000001010212211122222122112221212211112211111122111121221112122222222221111221111111111111111111111111111111111111111111", "positions_angstrom": [[8.423, 9.323, 9.646], [5.124, 1.172, 6.24], [5.323, 3.706, 8.578], [8.865, 1.651, 5.942], [7.66, 2.62, 6.461], [10.136, 1.412, 6.913], [7.957, 1.074, 12.712], [3.821, 0.424, 10.404], [8.237, 4.099, 6.209], [4.528, 6.225, 8.584], [9.954, 8.092, 12.441], [8.641, 9.618, 8.069], [7.549, 8.554, 5.218], [4.792, 1.322, 11.284], [4.033, 2.657, 11.852], [0.167, 6.698, 8.604], [8.772, 8.165, 7.367], [3.753, 8.69, 9.045], [2.893, 10.0, 9.439], [9.89, 0.076, 7.791], [0.224, 4.205, 10.054], [5.363, 0.565, 12.626], [0.75, 8.021, 7.807], [9.595, 6.824, 11.547], [4.12, 3.176, 13.383], [2.434, 0.303, 8.103], [7.44, 8.39, 10.577], [8.058, 6.971, 11.041], [1.77, 3.803, 10.574], [3.127, 4.374, 9.903], [5.025, 7.752, 8.628], [9.002, 6.321, 5.399], [6.025, 1.794, 10.316], [10.246, 2.674, 7.941], [9.42, 1.542, 12.147], [6.013, 2.256, 8.774], [9.867, 2.9, 12.954], [3.163, 4.462, 7.18], [10.443, 2.661, 9.582], [1.63, 4.092, 12.181], [7.027, 9.241, 11.864], [3.552, 1.296, 5.859], [1.809, 5.321, 6.878], [9.856, 6.481, 16.821], [9.44, 5.14, 6.427], [1.423, 5.681, 8.431], [2.34, 0.419, 6.494], [0.211, 4.281, 13.026], [8.935, 7.883, 5.759], [7.305, 10.165, 7.345], [1.624, 9.497, 10.267], [7.277, 4.068, 15.981], [4.047, 4.688, 8.572], [1.264, 8.144, 6.258], [5.156, 1.198, 7.877], [0.493, 4.634, 6.158], [6.148, 7.998, 9.722], [6.863, 10.403, 12.966], [9.337, 1.931, 10.518], [9.471, 5.82, 7.905], [0.996, 1.225, 6.088], [10.416, 8.448, 5.355], [9.821, 5.455, 12.364], [2.024, 6.709, 6.012], [6.22, 2.295, 5.749], [6.49, 9.203, 6.297], [7.465, 2.416, 8.066], [5.609, 8.139, 7.152], [10.463, 6.989, 10.16], [2.268, 9.375, 5.971], [1.487, 2.238, 10.07], [5.518, 10.246, 5.562], [4.431, 5.095, 25.732], [3.526, 2.001, 14.332], [6.915, 10.344, 23.965], [8.39, 3.344, 25.351], [9.457, 6.922, 21.636], [5.529, 8.644, 22.085], [1.952, 8.44, 18.305], [1.665, 3.341, 23.966], [4.433, 8.593, 25.729], [6.912, 3.345, 23.969], [9.638, 3.353, 23.764], [4.433, 1.594, 25.729], [2.982, 5.086, 21.862], [5.8, 5.095, 24.259], [4.39, 10.346, 23.772], [8.215, 1.638, 21.823], [0.566, 4.698, 14.583], [1.665, 6.841, 23.968], [1.991, 1.589, 25.779], [9.685, 1.596, 25.718], [0.236, 1.572, 22.099], [0.552, 5.091, 24.251], [0.189, 10.122, 20.157], [7.245, 8.595, 25.78], [1.99, 5.089, 25.781], [5.687, 6.9, 20.255], [3.038, 1.642, 21.604], [5.626, 10.422, 20.167], [1.912, 1.714, 19.837], [0.555, 8.59, 24.248], [4.387, 6.846, 23.773], [8.173, 3.267, 19.842], [8.225, 0.043, 19.851], [3.437, 1.646, 18.318], [6.8, 1.657, 20.362], [2.852, 10.247, 19.918], [6.804, 8.667, 20.343], [0.555, 1.59, 24.248], [7.246, 1.593, 25.779], [4.164, 8.597, 14.536], [4.322, 8.258, 17.389], [9.431, 10.409, 21.721], [4.163, 3.416, 21.714], [1.991, 8.592, 25.779], [3.04, 8.579, 21.815], [6.914, 6.844, 23.969], [1.668, 10.342, 23.963], [1.548, 5.084, 20.353], [2.925, 6.763, 20.014], [5.553, 5.115, 22.107], [9.684, 5.096, 25.725], [9.538, 3.28, 21.599], [9.685, 8.593, 25.72], [8.391, 6.842, 25.352], [4.385, 3.349, 23.774], [9.638, 6.845, 23.764], [7.243, 5.094, 25.782], [3.136, 3.34, 25.358], [8.391, 10.342, 25.349], [5.802, 1.593, 24.258], [9.641, 10.345, 23.764], [3.138, 10.34, 25.355], [0.298, 8.577, 22.124], [6.93, 5.244, 20.264], [5.545, 1.653, 22.066], [4.233, 6.828, 21.679], [3.137, 6.84, 25.358], [5.803, 8.594, 24.257], [4.168, 10.356, 21.622], [8.311, 5.123, 21.673], [0.286, 5.041, 22.061], [1.609, 8.528, 20.365], [3.16, 10.043, 17.672], [2.286, 6.351, 16.014], [1.073, 9.22, 12.12], [5.734, 3.387, 13.767], [0.496, 3.265, 20.13], [2.194, 10.346, 15.932], [9.702, 0.059, 18.418], [9.462, 8.862, 17.765], [8.716, 1.359, 17.536], [6.737, 9.764, 14.441], [5.227, 6.346, 15.265], [6.857, 8.514, 18.267], [4.748, 10.449, 16.273], [3.492, 0.097, 14.636], [7.449, 7.395, 16.083], [3.225, 6.723, 14.231], [6.257, 2.375, 18.219], [2.12, 7.468, 12.92], [10.462, 0.368, 12.368], [1.58, 5.237, 18.182], [5.774, 8.618, 15.834], [0.926, 0.856, 18.193], [5.558, 3.481, 20.195], [3.694, 4.687, 13.861], [5.628, 4.491, 15.294], [3.181, 6.695, 17.918], [10.068, 3.754, 17.085], [8.209, 7.073, 19.94], [4.552, 3.246, 18.326], [8.208, 7.258, 17.727], [4.526, 5.173, 18.302], [0.572, 5.203, 16.472], [3.036, 3.516, 19.826], [7.612, 5.37, 18.271], [0.383, 6.818, 20.211], [8.193, 3.331, 17.652], [8.252, 8.7, 21.81], [4.51, 3.503, 16.409], [2.52, 10.187, 13.153]]}, "structure_after_r2SCAN": {"cell_angstrom": [10.5, 10.5, 31.0], "elements": "O Si O O Si Si O O O O O Si O Si O Si O O Si O O O O Si Si O Si O Si O Si O O O Si Si O O Si O O O Si O Si O Si Si Si O O O Si Si O O O Si O O O O O O O Si O O O O O O O O O Hf Hf O O O O O O O O Hf O O O O O O O Hf O O O O O O Hf Hf O O O O Hf O Hf Hf O O O Hf Hf O O O O Hf O O O Hf O Hf O O O Hf Hf Hf O Hf O Hf O Hf Hf Hf Hf O O Hf Zr O Zr O O O Ta O O O O O O Ta O Zr O O O O Zr O O O Ta Zr O O Ta Ta O Ta O O O Zr O O O", "tags": "100000110010011000101101101111001010101110010001001100001110001000001010212211122222122112221212211112211111122111121221112122222222221111221111111111111111111111111111111111111111111", "positions_angstrom": [[8.434, 9.332, 9.645], [5.124, 1.172, 6.24], [5.323, 3.706, 8.578], [8.865, 1.651, 5.942], [7.66, 2.62, 6.461], [10.136, 1.412, 6.913], [7.983, 1.263, 12.609], [3.857, 0.438, 10.391], [8.237, 4.099, 6.209], [4.528, 6.225, 8.584], [10.07, 8.175, 12.46], [8.641, 9.618, 8.069], [7.549, 8.554, 5.218], [4.809, 1.373, 11.247], [4.106, 2.759, 11.738], [0.167, 6.698, 8.604], [8.772, 8.165, 7.367], [3.753, 8.69, 9.045], [2.913, 10.014, 9.43], [9.89, 0.076, 7.791], [0.246, 4.232, 10.054], [5.388, 0.683, 12.646], [0.75, 8.021, 7.807], [9.642, 6.93, 11.566], [4.296, 3.396, 13.22], [2.434, 0.303, 8.103], [7.43, 8.448, 10.578], [8.074, 7.086, 11.163], [1.797, 3.839, 10.547], [3.144, 4.429, 9.902], [5.025, 7.752, 8.628], [9.002, 6.321, 5.399], [6.074, 1.771, 10.304], [10.246, 2.674, 7.941], [9.484, 1.668, 12.131], [6.013, 2.256, 8.774], [9.938, 3.018, 12.944], [3.163, 4.462, 7.18], [10.486, 2.692, 9.559], [1.709, 4.162, 12.144], [6.994, 9.391, 11.795], [3.552, 1.296, 5.859], [1.809, 5.321, 6.878], [10.193, 6.825, 16.593], [9.44, 5.14, 6.427], [1.423, 5.681, 8.431], [2.34, 0.419, 6.494], [0.304, 4.384, 12.979], [8.935, 7.883, 5.759], [7.305, 10.165, 7.345], [1.626, 9.558, 10.264], [7.655, 4.371, 15.662], [4.047, 4.688, 8.572], [1.264, 8.144, 6.258], [5.156, 1.198, 7.877], [0.493, 4.634, 6.158], [6.149, 7.977, 9.742], [6.946, 10.572, 12.881], [9.396, 1.97, 10.503], [9.471, 5.82, 7.905], [0.996, 1.225, 6.088], [10.416, 8.448, 5.355], [9.883, 5.55, 12.359], [2.024, 6.709, 6.012], [6.22, 2.295, 5.749], [6.49, 9.203, 6.297], [7.465, 2.416, 8.066], [5.609, 8.139, 7.152], [10.436, 7.03, 10.144], [2.268, 9.375, 5.971], [1.534, 2.279, 10.041], [5.518, 10.246, 5.562], [4.78, 5.502, 25.465], [3.71, 2.27, 14.228], [7.264, 10.751, 23.697], [8.739, 3.752, 25.084], [9.79, 7.327, 21.369], [5.888, 9.041, 21.809], [2.248, 8.807, 18.088], [2.014, 3.748, 23.698], [4.782, 9.0, 25.462], [7.261, 3.753, 23.702], [9.987, 3.76, 23.497], [4.782, 2.001, 25.462], [3.339, 5.481, 21.644], [6.149, 5.502, 23.992], [4.74, 10.754, 23.505], [8.561, 2.035, 21.562], [0.752, 4.846, 14.489], [2.014, 7.248, 23.701], [2.34, 1.996, 25.512], [10.034, 2.004, 25.45], [0.59, 1.957, 21.823], [0.901, 5.499, 23.984], [0.498, 10.466, 19.88], [7.594, 9.003, 25.513], [2.339, 5.496, 25.514], [6.027, 7.291, 19.976], [3.396, 2.04, 21.352], [5.965, 10.81, 19.896], [2.247, 2.117, 19.601], [0.904, 8.998, 23.981], [4.736, 7.254, 23.506], [8.508, 3.668, 19.596], [8.567, 0.45, 19.568], [3.762, 2.045, 18.085], [7.145, 2.042, 20.095], [3.173, 10.641, 19.696], [7.142, 9.053, 20.047], [0.904, 1.998, 23.98], [7.595, 2.001, 25.512], [4.43, 8.857, 14.347], [4.611, 8.597, 17.222], [9.77, 10.81, 21.449], [4.512, 3.813, 21.453], [2.34, 9.0, 25.512], [3.397, 8.974, 21.576], [7.263, 7.251, 23.702], [2.017, 10.749, 23.695], [1.895, 5.475, 20.142], [3.257, 7.151, 19.793], [5.912, 5.516, 21.838], [10.033, 5.504, 25.458], [9.869, 3.682, 21.333], [10.034, 9.0, 25.453], [8.74, 7.25, 25.085], [4.734, 3.757, 23.507], [9.987, 7.253, 23.496], [7.592, 5.501, 25.515], [3.485, 3.748, 25.091], [8.741, 10.75, 25.082], [6.152, 2.001, 23.99], [9.99, 10.752, 23.496], [3.487, 10.748, 25.088], [0.64, 8.985, 21.871], [7.275, 5.631, 19.998], [5.9, 2.052, 21.8], [4.586, 7.227, 21.415], [3.486, 7.248, 25.091], [6.152, 9.002, 23.99], [4.514, 10.748, 21.357], [8.662, 5.53, 21.407], [0.626, 5.442, 21.819], [1.95, 8.919, 20.13], [3.447, 10.426, 17.442], [2.59, 6.625, 15.792], [1.143, 9.373, 12.132], [5.936, 3.573, 13.499], [0.84, 3.663, 19.905], [2.442, 10.586, 15.733], [10.044, 0.415, 18.132], [9.772, 9.235, 17.456], [9.068, 1.72, 17.253], [6.999, 9.996, 14.368], [5.543, 6.608, 15.004], [7.174, 8.872, 17.959], [4.983, 10.752, 16.05], [3.735, 0.341, 14.412], [7.763, 7.663, 15.816], [3.528, 6.981, 14.007], [6.601, 2.728, 17.985], [2.302, 7.682, 12.793], [10.496, 0.485, 12.427], [1.894, 5.601, 18.004], [6.049, 8.844, 15.697], [1.279, 1.234, 17.961], [5.902, 3.875, 19.934], [3.934, 4.94, 13.624], [5.998, 4.761, 14.968], [3.456, 7.058, 17.688], [10.401, 4.112, 17.034], [8.549, 7.451, 19.658], [4.893, 3.628, 18.084], [8.542, 7.596, 17.445], [4.801, 5.538, 18.06], [0.889, 5.512, 16.298], [3.376, 3.915, 19.598], [7.898, 5.732, 17.997], [0.72, 7.208, 19.974], [8.503, 3.677, 17.387], [8.59, 9.102, 21.518], [4.912, 3.849, 16.164], [2.668, 10.426, 12.993]]}, "run_times": ["melt and quench of 2 cells with the learned potential PET-MAD, 64 runs (183 atoms): 2,191 to 5,471 s each on 4 vCPUs (AMD EPYC, Intel Xeon).", "r²SCAN relaxation, 128 runs (183 atoms): 156 to 1,100 s each on 16 vCPUs (AMD EPYC, Intel Xeon).", "HSE06 single point, 4 runs (183 atoms): 549 to 808 s each on 16 vCPUs (AMD EPYC)."]}